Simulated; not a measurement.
{"formula": "AlSnSbO6", "space_group": "P-31c", "property": "self-trapping of a carrier as a small polaron", "of": {"carrier": "electron"}, "method": {"name": "r²SCAN supercell at one k-point, searched from several distortions in PBEsol, with the carrier's self-interaction avoided by taking its energy from an orbital of the distorted, neutral cell and its forces from a run with a twentieth of it", "program": "VASP 6.6.1, with our DFT code for the permittivities", "known_error": "In 34 cases in oxides and halides, of which only three were free holes, it agreed with measurement on whether a carrier traps itself."}, "notes": ["A starting distortion around a single atom was calculated for Sn and Sb, and for no other element.", "The values leave out spin–orbit coupling.", "The remaining notes are on the crystal's structure and ground state.", "The gap in r²SCAN is typically 20 to 30% too narrow, by our tests."], "structure": {"cell": {"a": 4.997, "c": 8.867}, "sites": [["Al", "2c", "1/3", "2/3", 0.25], ["Sn", "2b", 0, 0, 0], ["Sb", "2d", "2/3", "1/3", 0.25], ["O", "12i", 0.0113, 0.3521, 0.1323]], "relaxed_in": "r²SCAN", "starting_structure": "a calculated one from the Alexandria database"}, "values": {"trapping_energy_eV": 0.0}, "ground_state": {"method": "r²SCAN", "program": "our DFT code", "energy_above_hull_meV_per_atom": 42, "magnetic_order": "none"}, "notes_on_the_results": {"notes": ["The supercell has 72 atoms, and its images lie 10.0 Å apart. In that cell, at one mean-value k-point, away from Γ, VASP relaxed two starting distortions with PBEsol, in which none bound the electron, and then the likeliest of them with r²SCAN. In r²SCAN, at that k-point, the undistorted cell's lowest empty orbital is 50% on O, 30% on Sn and 16% on Sb, counting only what lies within spheres about the atoms, which would miss much of it if it is s-like.", "No self-trapped electron was found. From the likeliest starting structure it spread too far to count as localised in both functionals, even when the forces that it exerts on the atoms were artificially increased. So the trapping energy is given as 0. A large polaron, wider than the cell, isn't ruled out."]}, "run_times": {"this_property": ["Our DFT code, r²SCAN single point (18 atoms, 75 k-points): 11 s on 4 vCPUs (Intel Xeon).", "Our DFT code, r²SCAN DFPT Γ-point phonons, permittivity and Born charges with their ground state (18 atoms, 75 k-points, further k-points of its own for the field's response): 55 s on 16 vCPUs (Intel Xeon).", "pydefect, finite-size charge corrections, 3 runs: 2 s each on 4 vCPUs (Intel Xeon), summing to 6 s."]}}